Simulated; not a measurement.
{"formula": "Sc4SnCSb", "space_group": "Cmcm", "property": "relaxed structure and formation energy", "method": {"name": "r²SCAN", "program": "dft", "known_error": "On alloys and other crystals with few anions or none in our tests, it missed measured formation enthalpies by 0.05 eV per atom and volumes by 1.5% on average. Its competing phases and elements may have used any of our builds. Put on one zero, their energies agreed within 0.13 meV per atom in nine of ten, but about one magnetic run in fifty ended in another state."}, "notes": ["A learned potential took the relaxation's first steps, and DFT finished it. No distortion of lower symmetry was looked for, except any that an order of spins or orbitals brings, so the crystal may be unstable against one.", "The values with spin–orbit coupling rest on a further run, with no atom moved. All the others leave it out.", "The hull is built from a list of measured and predicted phases of these elements, in the same method. Most of those were relaxed by a learned potential and then loosely by DFT, which in a few left the potential's cell as it was.", "In our tests the cohesive energies of 22 transition metals missed by 0.4 eV per atom on average, and a compound carries its elements' errors in proportion.", "The states at the Fermi level are averaged over about 0.1 eV.", "A label such as Sc1 counts that element's sites, in the structure's order.", "Our list of phases has no other structure of this formula, so none was compared.", "r²SCAN puts grey tin, the reference for Sn, about 0.1 eV per atom too far below white tin, the metal (against the real difference in Mehl et al., arXiv:2010.07168). So a metal's formation energy can be about 0.1 eV too high for each Sn atom, as our fit to measured intermetallics also finds, with a wide scatter. That changes its energy above the hull only where elemental Sn is a competing phase."], "structure": {"cell": {"a": 6.301, "b": 14.836, "c": 6.302}, "sites": [["Sc", "4c", 0, 0.0957, 0.25], ["Sc", "4c", 0, 0.4032, 0.25], ["Sc", "8d", 0.25, 0.25, 0], ["Sn", "4c", 0, 0.8944, 0.25], ["C", "4c", 0, 0.2499, 0.25], ["Sb", "4c", 0, 0.6056, 0.25]], "relaxed_in": "r²SCAN", "before_relaxation": {"source": "a calculated one from the Alexandria database", "space_group": "Cmcm", "cell": {"a": 6.32, "b": 14.888, "c": 6.317}, "sites": [["Sc", "4c", 0, 0.0963, 0.25], ["Sc", "4c", 0, 0.4029, 0.25], ["Sc", "8d", 0.25, 0.25, 0], ["Sn", "4c", 0, 0.8947, 0.25], ["C", "4c", 0, 0.2498, 0.25], ["Sb", "4c", 0, 0.6054, 0.25]]}}, "values": {"formation_energy_eV_per_atom": -0.93, "energy_above_hull_meV_per_atom": 32, "cohesive_energy_eV_per_atom": 5.15, "band_gap_eV": 0.0, "states_at_fermi_level_per_eV_per_atom": 0.71, "unenhanced_sommerfeld_coefficient_mJ_per_K2_per_mol_of_atoms": 1.67, "density_g_per_cm3": 4.87, "volume_Å3_per_atom": 21.04, "magnetic_order": "none", "formation_energy_with_spin_orbit_eV_per_atom": -0.93, "band_gap_with_spin_orbit_eV": 0.0, "states_at_fermi_level_with_spin_orbit_per_eV_per_atom": 0.71, "dimensions_of_bonding": 3, "is_polar": false, "nearest_neighbours_Å": {"Sc–C": 2.23, "Sc–Sn": 2.99, "Sc–Sb": 3.0}, "neighbours": {"Sc1": "1 C at 2.29 Å, 3 Sn (1 at 2.99 and 2 at 3.15 Å), 2 Sb at 3.15 Å and 4 Sc at 3.19 Å", "Sc2": "1 C at 2.28 Å, 3 Sb (1 at 3.00 and 2 at 3.15 Å), 2 Sn at 3.15 Å and 4 Sc at 3.18 Å", "Sc3": "2 C at 2.23 Å (180° apart), 2 Sn at 3.09 Å, 2 Sb at 3.09 Å and 8 Sc (4 at 3.15, 2 at 3.18 and 2 at 3.19 Å)", "Sn": "9 Sc (1 at 2.99, 4 at 3.09 and 4 at 3.15 Å)", "C": "6 Sc (4 at 2.23, 1 at 2.28 and 1 at 2.29 Å) [CSc₆ octahedron]", "Sb": "9 Sc (1 at 3.00, 4 at 3.09 and 4 at 3.15 Å)"}, "lowest_mixture_of_other_formulas": [{"formula": "Sc3SnC", "space_group": "Pm-3m", "share_of_atoms": 0.714, "formation_energy_eV_per_atom": -0.898, "structure_is_from": "the Materials Project"}, {"formula": "ScSb", "space_group": "Fm-3m", "share_of_atoms": 0.286, "formation_energy_eV_per_atom": -1.121, "structure_is_from": "the Materials Project"}], "energy_above_that_mixture_meV_per_atom": 32}, "notes_on_the_results": {"notes": ["The formation energy is relative to hcp Sc (ferromagnetic in r²SCAN, unlike the real metal; the moments lower that metal by about 40 meV per Sc atom), grey Sn, graphite and rhombohedral Sb.", "No lower state came from starting with parallel or opposed spins. The first, coarse run had moments, which died in the relaxation."]}, "run_times": {"relaxation_and_ground_state": ["The learned potential PET-MAD, first guess at the structure, which DFT may not use (14 atoms): 10 s on 4 vCPUs (AMD EPYC).", "r²SCAN single point, 2 runs (14 atoms): 13 s (120 k-points, light settings) and 25 s (36 k-points, spin-polarised) on 4 vCPUs (AMD EPYC).", "r²SCAN single point, 9 runs (14 atoms): from 8 s to 24 s (both of those: 120 k-points, spin-polarised, light settings) on 16 vCPUs (AMD EPYC), summing to 2.1 min.", "r²SCAN relaxation, 2 runs (14 atoms, 144 k-points, spin-polarised, 5 steps): 34 to 35 s each on 16 vCPUs (AMD EPYC).", "r²SCAN single point with band energies (14 atoms, 160 k-points, bands at 166 k-points): 25 s on 16 vCPUs (AMD EPYC).", "r²SCAN single point with density of states (14 atoms, 72 k-points, 576-point k-mesh for the density of states): 15 s on 16 vCPUs (AMD EPYC).", "r²SCAN+SOC single point with density of states (14 atoms, 72 k-points, 576-point k-mesh for the density of states): 42 s on 16 vCPUs (AMD EPYC).", "Together these used 78 vCPU-minutes."]}}